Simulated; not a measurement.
{"formula": "PtSe2", "space_group": "R-3m", "property": "lattice thermal conductivity", "of": {"temperature_K": 300}, "method": {"name": "the phonons' Boltzmann equation with three-phonon, four-phonon and isotope scattering, and wave-like tunnelling between branches, on forces from r²SCAN+rVV10", "program": "The DFT code, phono3py 4.13 and FourPhonon 1.3, with our own scripts for the force constants", "known_error": "In our test of r²SCAN+rVV10 near 300 K on 14 crystals of layers or chains, and none of molecules, it was typically a factor of 1.4 from the measured value, and mostly too high."}, "notes": ["The conductivity is a mean over directions, for the perfect lattice as it is at 0 K, whether or not that survives to this temperature.", "The force constants were fitted to the forces in 124 randomly displaced supercells, without the long-range forces of Born charges, for which the crystal's gap in r²SCAN+rVV10 is too narrow.", "Across weak bonds the value is the least sure: in three layered crystals, other random supercells moved it by 11 to 24%, and the ratio of the best direction to the worst by up to 37%.", "The strongest bonds set the cubic forces' share, which says little of a loosely held atom.", "The carriers' medians are weighted by the heat that each mode carries, and that of the free path needn't be the product of the other two. These medians follow whichever modes still carry the heat, so more scattering can raise them.", "The carriers' speed along a direction is only its part that way, and the figures that name no direction are of the mean.", "Branches are counted from the lowest at each wavevector.", "The phonons' mesh has 2,025 wavevectors, and a listed mode's share of the heat is that of all its equivalent wavevectors together. The modes nearest Γ also stand for the longer waves that the mesh misses, so their shares, and those of the lowest frequencies, depend on the mesh.", "The grains' walls are taken to scatter every phonon.", "Wavevectors q are in the reciprocal axes of the conventional cell.", "The values leave out spin–orbit coupling."], "caution": "The crystal's structure or ground state is in some doubt; see the notes after the results.", "structure": {"cell": {"a": 3.708, "c": 33.216}, "sites": [["Pt", "6c", 0, 0, 0.0804], ["Se", "6c", 0, 0, 0.2132], ["Se", "6c", 0, 0, 0.3745]], "relaxed_in": "r²SCAN+rVV10", "starting_structure": "a calculated one from the Open Quantum Materials Database"}, "values": {"conductivity_W_per_m_K": 41, "conductivity_by_axis_W_per_m_K": {"a": 60, "b": 60, "c": 0.98}, "isotopically_pure_conductivity_W_per_m_K": 43, "conductivity_in_100_nm_grains_W_per_m_K": 18, "lattice_thermal_diffusivity_mm2_per_s": 23, "isochoric_heat_capacity_MJ_per_m3_K": 1.78, "heat_carriers": {"median_free_path_nm": 110, "median_speed_km_per_s": 2.4, "median_lifetime_ps": 33, "percent_of_heat_capacity_that_carries_half_the_heat": 6.1}, "heat_carriers_along_the_best_direction": {"median_speed_km_per_s": 2.1, "median_lifetime_ps": 33, "percent_of_heat_capacity_that_carries_half_the_heat": 3.9}, "heat_carriers_along_the_worst_direction": {"median_speed_km_per_s": 0.7, "median_lifetime_ps": 67, "percent_of_heat_capacity_that_carries_half_the_heat": 0.2}, "frequency_below_which_heat_is_carried_cm-1": {"50%": 71, "90%": 123}, "percent_of_heat_by_frequency_cm-1": {"0 to 20": 8, "20 to 40": 14, "40 to 60": 18, "60 to 80": 23, "80 to 100": 17, "100 to 120": 9, "120 to 140": 6, "140 to 160": 3, "over 160": 2}, "percent_of_heat_by_branch": {"1": 12, "2": 16, "3": 26, "4": 14, "5": 17, "6": 14, "7 to 18": 2}, "modes_that_carry_the_most_heat": [{"branch": 2, "at": "q = (1/15, 0, 0)", "equivalent_wavevectors": 6, "frequency_cm-1": 17, "speed_km_per_s": 2.4, "lifetime_ps": 500, "percent_of_heat": 2.0}, {"branch": 2, "at": "q = (1/15, 0, 1/3)", "equivalent_wavevectors": 6, "frequency_cm-1": 17, "speed_km_per_s": 2.4, "lifetime_ps": 560, "percent_of_heat": 1.8}, {"branch": 3, "at": "q = (1/15, 0, 0)", "equivalent_wavevectors": 6, "frequency_cm-1": 29, "speed_km_per_s": 3.8, "lifetime_ps": 180, "percent_of_heat": 1.8}, {"branch": 3, "at": "q = (0, 1/15, 1/3)", "equivalent_wavevectors": 6, "frequency_cm-1": 29, "speed_km_per_s": 3.7, "lifetime_ps": 180, "percent_of_heat": 1.4}, {"branch": 3, "at": "q = (1/15, 0, 1/3)", "equivalent_wavevectors": 6, "frequency_cm-1": 29, "speed_km_per_s": 3.5, "lifetime_ps": 140, "percent_of_heat": 1.0}, {"branch": 2, "at": "q = (0, 1/15, 1/3)", "equivalent_wavevectors": 6, "frequency_cm-1": 18, "speed_km_per_s": 2.4, "lifetime_ps": 280, "percent_of_heat": 0.9}, {"branch": 2, "at": "q = (1/15, 0, 2/3)", "equivalent_wavevectors": 6, "frequency_cm-1": 17, "speed_km_per_s": 2.2, "lifetime_ps": 370, "percent_of_heat": 0.8}, {"branch": 5, "at": "q = (1/15, 1/15, 1/3)", "equivalent_wavevectors": 12, "frequency_cm-1": 51, "speed_km_per_s": 3.9, "lifetime_ps": 61, "percent_of_heat": 0.7}], "heat_capacity_weighted_anharmonic_linewidth_percent_of_frequency": 0.27, "cubic_forces_at_classical_thermal_displacements_percent_of_harmonic": 14, "four_phonon_percent_of_heat_carrying_phonons_scattering": 5, "tunnelling_percent_of_conductivity": 0}, "measured": ["Measured on PtSe2 (P-3m1): thermal conductivity 40.42 W/(m K) (in the basal plane, 59 nm thick flake, from Eg mode, optothermal Raman).", "Measured on PtSe2 (P-3m1): thermal conductivity 39.3 W/(m K) (in the basal plane, 119 nm thick flake, from Eg mode, optothermal Raman).", "Measured on PtSe2 (P-3m1): thermal conductivity 4.6 W/(m K) (give or take 0.7, along c, at room temperature, by frequency-domain thermoreflectance, on a bulk crystal).", "Measured on PtSe2 (P-3m1): thermal conductivity 38.9 W/(m K) (in the basal plane, 42 nm thick flake, from Eg mode, optothermal Raman)."], "ground_state": {"method": "r²SCAN+rVV10", "program": "dft", "energy_above_hull_meV_per_atom": 5, "magnetic_order": "none"}, "notes_on_the_results": {"notes": ["The conductivity would be 9% higher without four-phonon scattering, and 28% lower in the relaxation-time approximation.", "Our own correction for the longest sound waves, which phono3py's mesh samples poorly, gives 5% of the conductivity.", "A separate calculation of its harmonic spectrum, by frozen waves, found no imaginary mode at its own wavevectors.", "The remaining notes are on the crystal's structure and ground state.", "The crystal lies 5 meV per atom above another structure of this formula, a measured one (COD 1539198) in space group P-3m1.", "In r²SCAN+rVV10, a gap as narrow as this crystal's is often half the real one, or less."]}, "run_times": {"this_property": ["Drawing of randomly displaced supercells: 1 s on 4 vCPUs (Intel Xeon).", "r²SCAN+rVV10 single point, 128 runs: from 10 s (18 atoms, 42 k-points) to 43 s (24 atoms, 56 k-points) on 16 vCPUs, summing to 45 min.", "phono3py and FourPhonon, phonon Boltzmann transport with three-phonon scattering and randomly sampled four-phonon processes, after a fit of force constants to given forces (6 atoms, 2,025 three-phonon q-points): 5.4 min on 16 vCPUs (AMD EPYC).", "Together these used 13 vCPU-hours."]}}